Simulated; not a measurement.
{"defect": "a dangling bond on Ge, backed by two O and one Ge", "passivant": "P in place of the Ge", "place": "1.2 Å into the amorphous GeO₂ from interface 1, Ge(001) under GeO₂", "stack": "GeO₂ on Ge(001) (model 2)", "series": ["one dangling bond's passivants (at H100, a dangling bond on Ge, backed by two O and one Ge) in a stack of GeO₂ on Ge(001) (model 2), by the passivant"], "model": "The clean cell has 192 atoms and is 11.4 × 11.4 Å in the plane. It repeats 18 Å of Ge and 10 Å of amorphous GeO₂, with no vacuum. In the plane the Ge has r²SCAN's lattice constant (a = 5.677 Å). The film is one small, fully bonded network of about 3.7 g/cm³, which stands in for the glass. The channel's atoms with one, two and three bonds to O number 3, 6 and 1 at interface 1, and 3, 3 and 4 at interface 2. The cell is one of 48 networks that were annealed by switching bonds under a model of springs, with four H atoms on chosen sorts of site. The learned potential PET-MAD relaxed the lowest, and r²SCAN chose among eight for a low energy, a clean gap, a small field in the channel and a usual density. The cell was aged until 47 anneals and pushes with PET-MAD proposed nothing that r²SCAN put 0.01 eV lower. r²SCAN then relaxed its atoms and its period. A real interface has many local structures, and this is only one.", "method": "Plane-wave PAW DFT in our DFT code, with waves that fade out about a cutoff of 510 eV and end at 561, the one k-point (¼, ¼, ¼) and 0.01 eV of Gaussian smearing. The meta-GGA r²SCAN and the screened hybrid HSE06 each relaxed all the atoms, at a fixed lattice. The learned potential PET-MAD, which knows no charge, relaxed 11 starts of the bare defect and 15 with the passivant, and proposed their forms. Rough neutral single points, and then the relaxed states' orbitals, suggested which charges could be stable with the Fermi level between about -1.6 and 1.9 eV on HSE06's scale below. No charge past ±4 was tried, nor past ±2 in a cell that differs from the clean one only by an O atom or an added H. r²SCAN relaxed the likeliest forms, and any that were built by rule, with the charge +1, 0 or −1 when bare and +2, +1, 0 or −2 with the passivant. HSE06 relaxed the lowest of them, and further starts. Each charge's lowest state was then solved again with a free spin and a search for lower electronic states. A charge counts only if it stays at the defect, and its periodic images are removed by this study's own solution of Komsa and Pasquarello's model for layered dielectrics. The single points are only of the charges that HSE06 holds. So small a cell can't show a shallow level. A layer's band edges are calculated apart, in the same functional on a k-mesh, and lined up by the potential at its inner atoms. They are the bulk material's, and lack a thin layer's confinement, though a monolayer's are those of the lone sheet. A crystal's have r²SCAN's shift from spin–orbit coupling, which nothing else has, and a glass's lie in the tails of its bands. No energy has vibrations or temperature.", "known_errors": "Against 10 measured activation energies of H₂'s reaction with dangling bonds and of the H's loss, with zero-point terms, HSE06 was 0.35 eV off on average (16% of their size). That missed our marks, but beat predicting no change between like cases. The others' mean misses were: HISS 0.36 eV (17%), r²SCAN 0.39 eV (18%). At the Si and Ge of a channel, its barriers counted from H₂ in the gas were on average 0.33 eV too low (21%), and its energies to free an H atom 0.48 eV too high (18%). Some of the measured barriers count from H₂ dissolved in the oxide, which could move that first error by 0.1 eV (6%) either way. Those are all in Si, SiGe, SiC or SiO₂, and no other material's, passivant's or step's energy was checked. r²SCAN's anharmonic X–H stretches were on average 2.6% from 12 measured ones, some of them on free surfaces. That failed our check, as it did no better between like cases than predicting no change. Against 10 measured levels of dangling bonds at Si and SiC under SiO₂, HSE06 was 0.58 eV off on average (28% of the gap). That failed our check, as it did no better between like cases than predicting no change. On Si its +1/0 levels were on average 0.31 eV too low (28%), and its 0/−1 levels 0.13 eV too high (12%). On SiC those of a C adatom over a second-layer C, which may not be the measured centre, were 2.01 eV too high (62%). Against 46 measured levels of main-group defects in bulk crystals, placed in the middle of such stacks' channels, HSE06 gave a value for 43, and was 0.13 eV off on average (7% of the gap). That missed our marks, but beat predicting no change between like cases. Against 24 measured levels of transition metals placed likewise, HSE06 was 0.18 eV off on average (13% of the gap). That passed our check. Against 9 measured levels in insulators, which are less surely assigned, HSE06 gave a value for 7, and was 0.54 eV off on average (8% of the insulator's calculated gap), mostly too low. That missed our marks, but beat predicting no change between like cases. Against 36 measured valence offsets at insulators, HSE06 was 0.73 eV off on average (36% of their size), mostly too low. That missed our marks, but beat predicting no change between like cases. HSE06's isotropic hyperfine couplings were a median of 22% from 9 measured ones. That missed our marks, but beat predicting no change between like cases. This stack's HSE06 barrier for holes from Ge into amorphous GeO₂, as a mean over its interfaces, is 0.71 eV (18%) under the median of 3 laboratories' measurements, which span 0.9 eV. A 4×4 k-mesh moved r²SCAN's formation energies of seven defects by up to 0.03 eV (about 1%) in a stack on Si that is 12 Å wide, and a Si vacancy's by 0.18 eV (about 5%) in one of 11 Å. The search for forms had one round unless the method says two, and it can miss a lower one, above all in a glass. After one round, a harder search put some charge over 0.1 eV lower in r²SCAN in 18 of 70 random defects, by 0.55 eV on average (19% of those formation energies) and up to 1.3. After two, a third round did so in 8 of 50 others, by 0.47 eV on average (23% of those formation energies) and up to 1.0. A state with fewer than two unpaired electrons had our DFT code's light search for lower electronic states, and its standard one lowered none of 180 such states. In 139 defects, VASP's r²SCAN levels on the same structures differed by 0.02 eV on average (0.8% of the first layer's HSE06 gap). In 73 cases drawn at random, a wider search from another seed found a passivated form over 0.1 eV lower in r²SCAN for 21, by up to 3.44 eV (74% of its binding energy). In 69 cases, VASP's r²SCAN binding energy on the same structures differed by 0.03 eV on average (0.5%).", "notes": ["Where a charge has rebonded, that goes into its binding and reaction energies too.", "Bare: The defect may have further levels in its own layer's wider gap, since a charge whose orbital lies in the bands of Ge can't be kept on it here.", "With the passivant: In HSE06's charge +2 and +1 every held start rebonded, so that the defect left the site at which it was made, or spread into the glass. A level to a charge that stayed includes that rearrangement, which needn't be undone when the carrier returns.", "With the passivant: The defect may have further levels in its own layer's wider gap, since a charge whose orbital lies in the bands of Ge can't be kept on it here.", "With the passivant: In charge +2 it lies 0.1 Å into the amorphous GeO₂ from interface 1, Ge(001) under GeO₂.", "With the passivant: In charge +1 it lies 0.1 Å into the amorphous GeO₂ from interface 1, Ge(001) under GeO₂.", "With the passivant: At a level outside the gap of Ge, one of the two charges would in time give its carrier to those bands. It stays at the defect here, since this thin cell's gap is wider or its own atoms hold it."], "conventions": "Edges, levels and orbitals count from each functional's own valence edge of Ge, where that layer comes nearest to the bare defect. A built-in field makes that edge vary with depth, which moves any energy that changes the charge. A binding energy is what it takes to remove the passivant, and a reaction energy is negative where passivation gives energy off. A solid element has its r²SCAN structure, a dense k-mesh, and no spin unless it's Cr, Mn, Fe, Co or Ni. An energy at an edge or at mid-gap has the Fermi level there in Ge, and each defect in its lowest held charge. Atoms keep their numbers in the clean stack, added ones follow those, and z runs across the layers. Each near atom is at its periodic image nearest the defect, so a bond may cross the cell's edge. An IAO charge is an atom's charge in our DFT code's intrinsic atomic orbitals.", "band_edges_eV": {"HSE06": {"Ge": {"valence": 0.0, "conduction": 0.67}, "amorphous GeO₂": {"valence": -3.24, "conduction": 1.94}}, "HISS": {"Ge": {"valence": 0.0, "conduction": 0.93}, "amorphous GeO₂": {"valence": -3.73, "conduction": 2.55}}, "TASK": {"Ge": {"valence": 0.0, "conduction": 0.73}, "amorphous GeO₂": {"valence": -2.82, "conduction": 2.41}}, "r²SCAN": {"Ge": {"valence": 0.0, "conduction": 0.26}, "amorphous GeO₂": {"valence": -2.56, "conduction": 1.38}}, "G₀W₀ from HSE06, in the bulk crystal, on HSE06's scale, with no like correction to the defect's levels": {"known_error": "G₀W₀'s edges aren't shown to be better than the hybrids'.", "Ge": {"valence": -0.51, "conduction": 0.27}}}, "reaction_energy_at_mid-gap_eV": {"exchanging atoms with black P and Ge": {"HSE06": -0.92, "HISS": -0.99, "r²SCAN": -0.9}}, "effect on the gap of Ge": {"bare, it has a deep level in the gap; with the passivant, it has a deep level in the gap, with a charge that has rebonded": ["HSE06", "HISS"], "bare, it has a deep level in the gap; with the passivant, it is neutral across the gap": ["TASK", "r²SCAN"]}, "lowest_held_charges_as_the_Fermi_level_rises_through_that_gap": {"bare": {"HSE06": ["+1", "−1"], "HISS": ["+1", "−1"], "TASK": ["+1", "0", "−1"], "r²SCAN": ["+1", "−1"]}, "passivated": {"HSE06": ["+2", "0"], "HISS": ["+2", "0"], "TASK": ["0"], "r²SCAN": ["0"]}}, "charge_transition_levels_eV": {"bare": {"+1/0, which are never the lowest together in HSE06": {"HSE06": 0.62, "HISS": 0.75, "TASK": 0.18, "r²SCAN": 0.31}, "+1/−1": {"HSE06": 0.5, "HISS": 0.7, "TASK": 0.22, "r²SCAN": 0.22}, "0/−1, which are never the lowest together in HSE06": {"HSE06": 0.38, "HISS": 0.66, "TASK": 0.26, "r²SCAN": 0.14}}, "passivated": {"+2/+1, which are never the lowest together in HSE06": {"HSE06": 0.34, "HISS": 0.53, "TASK": 0.17, "r²SCAN": 0.11}, "+2/0": {"HSE06": 0.14, "HISS": 0.24, "TASK": -0.24, "r²SCAN": -0.09}, "+1/0, which are never the lowest together in HSE06": {"HSE06": -0.07, "HISS": -0.04, "TASK": -0.65, "r²SCAN": -0.29}}}, "agreement_of_the_functionals": {"all_give_the_reaction_with_the_elements_one_sign": true}, "bare_at_mid-gap_in_HSE06": [{"charge": "+1", "net_spin_moment_mu_B": 0, "atoms": [{"atom": "Ge99", "bonds_angstrom": {"O133": 1.722, "O165": 1.762, "O138": 1.945, "Ge96": 2.444}, "bond_angles_degrees": [83.7, 103.8, 105.9, 112.7, 117.7, 128.2], "iao_charge": 1.19, "iao_charge_in_the_clean_stack": 0.96}], "new_bonds_angstrom": {"Ge99–O138": 1.94}, "largest_move_of_a_host_atom_angstrom": {"within 5 Å": 1.14, "beyond": 1.03}, "included_correction_for_periodic_images_eV": 0.05}], "passivated_in_HSE06": [{"charge": "+2", "net_spin_moment_mu_B": 0, "atoms": [{"atom": "P193", "bonds_angstrom": {"O133": 1.533, "O138": 1.547, "O165": 1.555, "Ge96": 2.395}, "bond_angles_degrees": [98.2, 103.8, 109.2, 112.8, 113.4, 119.8], "iao_charge": 1.71}, {"atom": "Ge126", "bonds_angstrom": {"O152": 1.749, "O165": 1.827, "O134": 1.906, "Ge92": 2.523}, "bond_angles_degrees": [99.6, 102.4, 106.4, 109.3, 113.5, 123.2], "iao_charge": 1.19, "iao_charge_in_the_clean_stack": 1.28}, {"atom": "O138", "bonds_angstrom": {"P193": 1.547, "Ge94": 1.876}, "bond_angles_degrees": [151.2], "iao_charge": -0.86, "iao_charge_in_the_clean_stack": -0.81}], "new_bonds_angstrom": {"Ge96–P193": 2.39, "Ge126–O134": 1.91, "O133–P193": 1.53, "O138–P193": 1.55, "O165–P193": 1.56}, "broken_bonds_angstrom": {"Ge126–O138": 2.86}, "largest_move_of_a_host_atom_angstrom": {"within 5 Å": 1.15, "beyond": 0.68}, "included_correction_for_periodic_images_eV": 0.26}, {"charge": "+1", "net_spin_moment_mu_B": 1, "atoms": [{"atom": "P193", "bonds_angstrom": {"O165": 1.542, "O138": 1.544, "O133": 1.545, "Ge96": 2.415}, "bond_angles_degrees": [94.8, 105.4, 109.4, 111.4, 112.7, 122.8], "iao_charge": 1.71}, {"atom": "Ge92", "bonds_angstrom": {"Ge97": 2.412, "Ge83": 2.415, "Ge86": 2.46, "Ge126": 2.625}, "bond_angles_degrees": [83.7, 97.7, 100.3, 106.9, 113.5, 145.4], "iao_charge": -0.16, "iao_charge_in_the_clean_stack": -0.16}, {"atom": "Ge126", "bonds_angstrom": {"O152": 1.782, "O165": 1.887, "O134": 2.073, "Ge92": 2.625}, "bond_angles_degrees": [95.2, 95.2, 104.7, 105.6, 118.0, 129.9], "iao_charge": 0.98, "iao_charge_in_the_clean_stack": 1.28}, {"atom": "O138", "bonds_angstrom": {"P193": 1.544, "Ge94": 1.853}, "bond_angles_degrees": [153.4], "iao_charge": -0.85, "iao_charge_in_the_clean_stack": -0.81}], "new_bonds_angstrom": {"Ge96–P193": 2.42, "Ge126–O134": 2.07, "O133–P193": 1.54, "O138–P193": 1.54, "O165–P193": 1.54}, "broken_bonds_angstrom": {"Ge126–O138": 3.01}, "largest_move_of_a_host_atom_angstrom": {"within 5 Å": 1.23, "beyond": 0.63}, "hirshfeld_spins": {"Ge92": 0.26, "Ge126": 0.17, "Ge86": 0.1, "O152": 0.06}, "hyperfine_couplings_MHz": [{"atom": "Ge126", "isotope": "Ge-73", "isotropic": -327.9, "principal_values": [-339.9, -324.0, -319.8]}, {"atom": "Ge92", "isotope": "Ge-73", "isotropic": -196.5, "principal_values": [-219.7, -186.6, -183.2]}, {"atom": "O134", "isotope": "O-17", "isotropic": -99.1, "principal_values": [-113.4, -92.1, -91.7]}, {"atom": "Ge86", "isotope": "Ge-73", "isotropic": -48.1, "principal_values": [-58.5, -43.3, -42.3]}], "localised_orbitals": [{"eV": -0.21, "spin": "up", "filling": 1.0, "share_on_the_near_atoms": 0.47, "largest_shares": {"Ge92": 0.22, "Ge126": 0.15, "Ge86": 0.1, "Ge73": 0.05}}], "included_correction_for_periodic_images_eV": 0.08}, {"charge": "0", "net_spin_moment_mu_B": 0, "atoms": [{"atom": "P193", "bonds_angstrom": {"O165": 1.595, "O133": 1.614, "Ge96": 2.444}, "bond_angles_degrees": [90.6, 104.4, 109.6], "iao_charge": 0.95}], "new_bonds_angstrom": {"Ge96–P193": 2.44, "O133–P193": 1.61, "O165–P193": 1.6}, "largest_move_of_a_host_atom_angstrom": {"within 5 Å": 0.18, "beyond": 0.26}, "localised_orbitals": [{"eV": -0.8, "spin": "both", "filling": 1.0, "share_on_the_near_atoms": 0.56, "largest_shares": {"P193": 0.26, "Ge96": 0.13, "O133": 0.06, "O165": 0.05}}], "included_correction_for_periodic_images_eV": 0.0, "near_atoms_angstrom": {"P193": [0.0, 0.0, 0.0], "O165": [1.41, -0.5, -0.56], "O133": [-0.95, -1.3, -0.07], "Ge96": [-1.27, 1.05, -1.8], "Ge130": [-1.08, -2.47, 1.24], "Ge126": [1.91, -1.66, -1.84], "O135": [-2.93, 0.43, 1.15], "O138": [0.37, -2.37, -2.26], "O140": [0.49, -2.66, 1.94], "O172": [-2.4, 2.2, -0.98], "O166": [2.39, -0.71, 2.36], "O180": [-2.04, -1.76, 2.52], "O154": [2.51, 2.41, 1.37], "Ge115": [-2.69, -0.16, 2.76], "Ge108": [1.36, -1.82, 3.21], "Ge110": [-3.4, 1.94, 0.41], "O181": [0.83, 3.87, -0.57]}}], "charges_tried_and_not_held_with_the_passivant": {"r²SCAN": {"−2": "an electron lay in the stack's own empty states, wholly or in part"}}, "run_times": ["r²SCAN relaxation in our DFT code, 16 runs (191 to 192 atoms): 68 to 1,231 s each on 16 vCPUs (AMD EPYC, Intel Xeon).", "search of the defect's forms with the learned potential PET-MAD, 2 runs (191 atoms): 142 to 163 s each on 16 vCPUs (AMD EPYC).", "r²SCAN single point with a search for lower states in our DFT code, 7 runs (191 to 192 atoms): 164 to 534 s each on 16 vCPUs (AMD EPYC, Intel Xeon).", "r²SCAN rough single points on the proposed forms in our DFT code, 3 runs (191 atoms): 111 to 163 s each on 16 vCPUs (AMD EPYC, AMD EPYC 9R45, Intel Xeon 6975P-C).", "HSE06 relaxation in our DFT code, 7 runs (191 to 192 atoms): 273 to 1,010 s each on 32 vCPUs (AMD EPYC, Intel Xeon).", "HSE06 single point with a search for lower states in our DFT code, 4 runs (191 to 192 atoms): 39 to 55 s each on one H200.", "HISS single point with a search for lower states in our DFT code, 4 runs (191 to 192 atoms): 54 to 67 s each on one H200.", "TASK single point with a search for lower states in our DFT code, 7 runs (191 to 192 atoms): 150 to 460 s each on 16 vCPUs (AMD EPYC, Intel Xeon).", "HSE06 single point with a search for lower states in our DFT code, 3 runs (191 atoms): 729 to 1,465 s each on 32 vCPUs (AMD EPYC, Intel Xeon).", "HISS single point with a search for lower states in our DFT code, 3 runs (191 atoms): 743 to 1,475 s each on 32 vCPUs (AMD EPYC, AMD EPYC 9755)."]}